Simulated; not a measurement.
{"formula": "V(OH)F", "space_group": "P2_12_12_1", "property": "altermagnetism and spin splitting", "method": {"name": "r²SCAN+U (U = 1 eV on V)", "program": "dft", "known_error": "Its classing of a given order agreed with a second analysis for all 137 antiferromagnets in our tests, so it is as sure as the calculated order and structure."}, "notes": ["These values belong to the calculated collinear order, which may well not be the real one, and another order would have others.", "The remaining notes are on the crystal's structure and ground state.", "In our tests on oxides, the gap in r²SCAN with a U missed measured ones by 0.5 eV on average, and was about as often too wide as too narrow.", "r²SCAN+U can choose the wrong magnetic order, or give one to a crystal that really has none."], "caution": "Some of these results are doubtful; see the notes after them.", "values": {"is_altermagnet": false, "largest_spin_moment_within_a_sphere_μB": 2.28, "best_other_order_less_best_altermagnet_meV_per_magnetic_atom": -0.4}, "structure": {"cell": {"a": 4.691, "b": 5.214, "c": 6.239}, "sites": [["V", "4a", 0.2455, 0.0049, 0.1252], ["O", "4a", 0.016, 0.3557, 0.1236], ["H", "4a", 0.1788, 0.4706, 0.1219], ["F", "4a", 0.0012, 0.3375, 0.6255]], "relaxed_in": "r²SCAN+U (U = 1 eV on V)", "starting_structure": "a calculated one from the Open Quantum Materials Database"}, "ground_state": {"method": "r²SCAN+U", "program": "dft", "energy_above_hull_meV_per_atom": 32, "magnetic_order": "antiferromagnetic"}, "notes_on_the_results": {"notes": ["In the calculated order, spins are opposed in all of the V–V pairs at 3.12 Å and in half at 3.81 Å. The real crystal's pattern can be another.", "It isn't an altermagnet, since a translation takes one spin's atoms to the other's, which makes the two spins' bands the same at every k-point. Of the orders that were searched, the best altermagnet lies within 0.5 meV per V of it, which is too close to rank. That compares the best order of each sort on the structure and k-points of the search's rougher runs, and so leaves out what each gains by relaxing."]}}